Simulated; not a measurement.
{"formula": "KHgSb", "space_group": "P6_3/mmc", "property": "Mössbauer parameters", "of": {"nucleus": "121Sb"}, "method": {"name": "r²SCAN+rVV10", "program": "dft", "known_error": "In our tests its isomer shifts missed 16 measured ones by 0.5 mm/s on average, and its quadrupole couplings missed 83 measured ones of various elements, three of them Sb's, by 10% in the median."}, "notes": ["The parameters are for atoms at rest. Velocities are for the γ ray of 37.13 keV. The coupling is eQVzz, for the ground level's tabulated quadrupole moment Q of −543 mb (Stone, IAEA, INDC(NDS)-0833, 2021).", "The isomer shift is against InSb, from the density at the nucleus by a straight line that is fitted to the measured shifts of 16 sites. In our tests that line put InSb itself at +0.47 mm/s, and not at zero. How well it ranks similar crystals hasn't been tested.", "Spin–orbit coupling is left out, which can move the gradients at and beside Hg and Sb. In our tests it moved some heavy elements' by next to nothing, and Bi's in Bi₂Se₃ by over half.", "The remaining notes are on the crystal's structure and ground state.", "The ground state's two gaps alone don't show whether spin–orbit coupling has inverted the bands."], "caution": "The crystal's structure or ground state is in some doubt; see the notes after the results.", "values": {"sites": {"Sb": {"isomer_shift_mm_per_s": 0.2, "quadrupole_coupling_mm_per_s": 14.55, "Vzz_1e21_V_per_m2": -33.2, "asymmetry": 0, "Vzz_axis": "along c"}}}, "structure": {"cell": {"a": 4.823, "c": 9.941}, "sites": [["K", "2a", 0, 0, 0], ["Hg", "2c", "1/3", "2/3", 0.25], ["Sb", "2d", "1/3", "2/3", 0.75]], "relaxed_in": "r²SCAN+rVV10", "starting_structure": "a calculated one from the Materials Project"}, "ground_state": {"method": "r²SCAN+rVV10", "program": "dft", "energy_above_hull_meV_per_atom": 0, "magnetic_order": "none"}, "notes_on_the_results": {"notes": ["By Löwdin's projections, Sb's valence shell holds 1.81 s and 4.41 p electrons, of which the p orbital along the axis of Vzz holds 1.72 electrons, and the two across it 1.34 each on average. These counts move charge from anions to cations, so they compare only between sites with like neighbours, and to about 0.03 electron. In our tests such counts followed large changes of a gradient, but not always those of about 10%. In a few test crystals an s electron was worth about −19 mm/s of shift, and a p electron +1.", "The remaining notes are on the crystal's structure and ground state.", "The ground state's bands, in r²SCAN+rVV10, touch or overlap only slightly, and that functional can close a real gap."]}, "run_times": {"this_property": ["r²SCAN+rVV10 single point with electric field gradients (6 atoms, 2,601 k-points): 28 s on 16 vCPUs (Intel Xeon).", "r²SCAN+rVV10 single point with electric field gradients (6 atoms, 1,183 k-points): 15 s on 4 vCPUs (AMD EPYC).", "r²SCAN+rVV10 single point (6 atoms, 500 k-points): 15 s on 4 vCPUs (AMD EPYC).", "Together these used 9.5 vCPU-minutes."]}}